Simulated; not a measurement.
{"subject": "A step of wet etching: the Si–Si bond of SiH₂(OH)–SiH₂OH, attacked in water by F⁻, with 3 further water molecules", "context": "The cluster is a free molecule that stands for one site of silicon, with no lattice to hold it. The etchant is met in ammonium fluoride and buffered HF. Clusters and etchants are crossed systematically, so this needn't be a workable etch, and one step's rate isn't a film's etch rate.", "cluster_smiles": "O[SiH2:1][SiH2:2]O", "etchant_smiles": "[F-:3]", "numbered_atoms": "1 is the centre, 2 leaves it, and 3 or an atom like it attacks. Protons on N, O, S and halogens are free to move, so the names are of the starting forms.", "total_charge": -1, "method": {"search": "A learned potential (OrbMol-v2), with a correction for the solvent that we fitted to DFT, searched at random for the complexes, intermediates and saddles, with protons passing directly or by way of the other molecules. It kept only paths on which the named etchant breaks the named bond, though a water may bind the centre too, and which leave the cluster's other bonds whole. So an attack by another of the molecules, on another bond or on a capping group may be faster. Most of that search ran on a quicker network that we taught to copy the potential, which then refined the lowest. All structures are closed shells, so no path by way of radicals, or of the solid's own electrons and holes, was searched.", "structures_and_vibrations": "B3LYP-D4 in PySCF, in a C-PCM continuum of water with SMD's radii (but at least 2 Å for metals), then converged the lowest candidates, followed each saddle downhill to both its ends by relaxations in short steps, and gave the vibrations, by differences of its forces. Its basis is def2-SVP on H to F, and def2-TZVP on heavier atoms without the main groups' f functions, with diffuse functions on N, chalcogens and halogens. Every structure, vibration and energy here is from DFT or beyond. ", "energies": "Final energies are single points by PySCF, in the def2-TZVPD basis with density fitting, in SMD's continuum of water at 25 °C, with SMD18's radii for Br and I and at least 2 Å for each metal. Elements past Kr have def2's scalar-relativistic core potentials, and there is no other relativity, no spin–orbit coupling and no counterpoise correction. The second continuum is C-PCM, with 1.2 times the van der Waals radii (1.32 Å for H, and at least 2.4 Å for metals) and no surface tensions. The values in a vacuum are on the same structures. There most ions with two or more negative charges don't bind their last electrons, which only the basis holds in. CCSD(T) is a composite estimate of its basis limit in a vacuum, with ωB97M-V's solvation energy added: Hartree–Fock in quadruple zeta, MP2's correlation extrapolated from triple and quadruple zeta (both by PySCF), and Psi4's DLPNO-CCSD(T) less its local MP2 in triple zeta, with its normal cut-offs, but for a tight one on pairs and looser ones on triples. The bases are jun-cc-pV(n+d)Z for H, B to F and Al to Cl, cc-pwCVnZ for the d block, and aug-cc-pwCVnZ less its highest diffuse shell for the heavier p block, with core potentials from Cu on. The d block's outer cores and the heavier p block's d shells are correlated, and other cores are frozen. On 14 small reactions of ours, the local approximation was 0.014 eV (0.6% of their mean size) from canonical CCSD(T) on average, and at most 0.04 eV (3%), and bound every complex a little too weakly.", "charges_and_bond_orders": "Charges, Wiberg's bond orders (both in intrinsic atomic orbitals) and frontier levels are ωB97M-V's in SMD. Atoms are numbered by their lines in that point's own structure, and angles are in degrees.", "free_energies": "A free energy adds to each method's energy the zero-point and thermal terms of a rigid rotor and harmonic oscillator, with Grimme's free-rotor entropy for soft modes, at 1 mol/L. Each state is the lowest arrangement that was found for it, with no symmetry number or entropy of conformers, so values are for one bond. Changes of conformer and of hydrogen bonds, the moves of protons away from an intermediate's centre or within the reactants' and products' complexes, and a metal's uptake of water are all taken to be fast.", "barriers_and_rates": "The barrier is the largest rise in free energy along the path, from the separate reactants, their complex, or any intermediate that is reached before that rise's top. B3LYP-D4, with estimated thermal terms, judges which minima off the path are so reached. But where such a minimum seemed deep enough to raise the barrier, and its way in lay within about 30 kJ/mol of that top, ωB97M-V at 25 °C settles it for all methods. Every method's barrier is along the path that is lowest by ωB97M-V, which needn't be its own lowest. Rates are Eyring's, with no tunnelling or recrossing. The continuum is that of pure water at 25 °C at every temperature, which is a rough stand-in for a hot or concentrated bath, and its own entropy is counted in the energy. Bringing molecules together costs a gas's entropy here, so a barrier from the separate reactants probably grows too fast with temperature, by roughly 15 kJ/mol in 100 K, and these rates give no reliable activation energy."}, "known_errors": "These calculations missed their check against measurements, in every method. On 31 measured rates of molecules in water, ωB97M-V's barriers are 13 kJ/mol (17%) off on average, which is over a hundredfold in rate. It orders 49 of 53 clearly different pairs of molecules' rates rightly, but its differences are about as far off as the measured ones are large. Against 19 etch rates of Si, Ge and their compounds, each taken as one site's barrier, it's 27 kJ/mol (30%) off, and orders only 16 of 21 clear pairs rightly, so it doesn't predict selectivities. Its 22 activation energies are 30 kJ/mol (51%) too low on average. No molecule tested an oxidation, fluoride's attack on Si, or any bond of Si or Ge but Si–O, and nothing tested HfO₂, ZrO₂, a low-k film or any III–V compound but AlN. For Si–Si and Si–H bonds, ωB97M-V's barriers are 4 kJ/mol (5%) off on average against five etch rates of silicon, in baths with no oxidant. In our own tests, three new searches in place of the one, with an earlier and less thorough way of following them up, moved 102 barriers by 4 kJ/mol (6%) on average, 13 of them by over 10, and by at most 26. Converging and vibrating the structures again in a triple-zeta basis on every atom moved 21 smaller cases' barriers by 1.2 kJ/mol (1.4%) on average, and by at most 4. The forces leave out the grid's response. Adding it, on a finer grid, moved 34 structures' free energies by 0.3 kJ/mol on average (0.4% of a typical barrier), and by at most 3.", "separate_reactants": {"about": "The zero of every level is the cluster alone at 1 mol/L, and the etchant together with its waters at 1 mol/L, each in the continuum.", "cluster": {"centre": "Si2", "centre's_charge": 0.86, "centre's_neighbours": [{"atoms": "Si2–Si3", "group": "SiH₂(O), which leaves", "length_ang": 2.352, "bond_order": 0.94, "charge": 0.82}, {"atoms": "Si2–O1", "group": "OH", "length_ang": 1.669, "bond_order": 0.75, "charge": -0.91, "hydrogen_bonds_accepted": 0, "angle_from_the_leaving_atom": 112}, {"atoms": "Si2–H6", "group": "H", "length_ang": 1.483, "bond_order": 0.93, "charge": -0.15, "angle_from_the_leaving_atom": 111}, {"atoms": "Si2–H7", "group": "H", "length_ang": 1.49, "bond_order": 0.9, "charge": -0.18, "angle_from_the_leaving_atom": 109}], "highest_filled_eV": -9.761, "lowest_empty_eV": 0.737}, "etchant_with_its_waters": {"molecules": "F⁻ + 3 H₂O", "highest_filled_eV": -11.043, "imaginary_modes_counted_as_real_per_cm": ["44i"]}}, "mechanism": "associative: the centre takes a new group, and the bond breaks afterwards", "lowest_path_found": [{"point": "the reactants' complex", "molecules": "Si₂H₆O₂ + F⁻ + 3 H₂O", "free_energy_at_25_C_kJ_per_mol": {"ωB97M-V": 13.2, "PBE0-D3(BJ)": 5.7, "r²SCAN-D4": 1.6, "LC-ωPBE-D3(BJ)": 16.0, "CCSD(T)": 15.7, "ωB97M-V in C-PCM": 6.7}, "energy_without_thermal_terms_by_ωB97M-V_kJ_per_mol": -60.9, "centre": "Si2", "centre's_charge": 0.82, "centre's_neighbours": [{"atoms": "Si2–Si3", "group": "SiH₂(O), which leaves", "length_ang": 2.36, "bond_order": 0.92, "charge": 0.81}, {"atoms": "Si2–O1", "group": "OH", "length_ang": 1.653, "bond_order": 0.78, "charge": -0.96, "hydrogen_bonds_accepted": 0, "angle_from_the_leaving_atom": 114}, {"atoms": "Si2–H10", "group": "H", "length_ang": 1.493, "bond_order": 0.89, "charge": -0.19, "angle_from_the_leaving_atom": 109}, {"atoms": "Si2–H11", "group": "H", "length_ang": 1.489, "bond_order": 0.92, "charge": -0.16, "angle_from_the_leaving_atom": 109}]}, {"point": "saddle 1", "what": "Between the two ends of its descents, Si2–F5 forms.", "unstable_mode_per_cm": "114i", "that_mode_mostly_changes": ["Si2–F5"], "free_energy_at_25_C_kJ_per_mol": {"ωB97M-V": 32.6, "PBE0-D3(BJ)": 34.7, "r²SCAN-D4": 26.2, "LC-ωPBE-D3(BJ)": 41.7, "CCSD(T)": 39.3, "ωB97M-V in C-PCM": 28.0}, "energy_without_thermal_terms_by_ωB97M-V_kJ_per_mol": -43.4, "centre": "Si2", "centre's_charge": 0.86, "centre's_neighbours": [{"atoms": "Si2–Si3", "group": "SiH₂(O), which leaves", "length_ang": 2.346, "bond_order": 0.92, "charge": 0.78}, {"atoms": "Si2–O1", "group": "OH", "length_ang": 1.682, "bond_order": 0.72, "charge": -0.92, "hydrogen_bonds_accepted": 0, "angle_from_the_leaving_atom": 122}, {"atoms": "Si2–F5", "group": "F", "length_ang": 2.204, "bond_order": 0.18, "charge": -0.67, "hydrogen_bonds_accepted": 2, "angle_from_the_leaving_atom": 88}, {"atoms": "Si2–H10", "group": "H", "length_ang": 1.486, "bond_order": 0.89, "charge": -0.2, "angle_from_the_leaving_atom": 117}, {"atoms": "Si2–H11", "group": "H", "length_ang": 1.522, "bond_order": 0.83, "charge": -0.24, "angle_from_the_leaving_atom": 94}]}, {"point": "intermediate 1", "what": "an adduct", "molecules": "Si₂H₆O₂F⁻ + 3 H₂O", "free_energy_at_25_C_kJ_per_mol": {"ωB97M-V": 25.4, "PBE0-D3(BJ)": 27.3, "r²SCAN-D4": 22.5, "LC-ωPBE-D3(BJ)": 32.8, "CCSD(T)": 31.6, "ωB97M-V in C-PCM": 16.0}, "energy_without_thermal_terms_by_ωB97M-V_kJ_per_mol": -53.0, "centre": "Si2", "centre's_charge": 0.89, "centre's_neighbours": [{"atoms": "Si2–Si3", "group": "SiH₂(O), which leaves", "length_ang": 2.353, "bond_order": 0.92, "charge": 0.76}, {"atoms": "Si2–O1", "group": "OH", "length_ang": 1.839, "bond_order": 0.48, "charge": -0.88, "hydrogen_bonds_accepted": 2, "angle_from_the_leaving_atom": 94}, {"atoms": "Si2–F5", "group": "F", "length_ang": 1.822, "bond_order": 0.38, "charge": -0.7, "hydrogen_bonds_accepted": 0, "angle_from_the_leaving_atom": 83}, {"atoms": "Si2–H10", "group": "H", "length_ang": 1.493, "bond_order": 0.89, "charge": -0.21, "angle_from_the_leaving_atom": 121}, {"atoms": "Si2–H11", "group": "H", "length_ang": 1.492, "bond_order": 0.89, "charge": -0.21, "angle_from_the_leaving_atom": 121}]}, {"point": "saddle 2", "what": "Between the two ends of its descents, Si2–Si3 breaks.", "unstable_mode_per_cm": "98i", "that_mode_mostly_changes": ["Si2–Si3"], "free_energy_at_25_C_kJ_per_mol": {"ωB97M-V": 62.5, "PBE0-D3(BJ)": 67.4, "r²SCAN-D4": 62.6, "LC-ωPBE-D3(BJ)": 85.5, "CCSD(T)": 73.8, "ωB97M-V in C-PCM": 52.1}, "energy_without_thermal_terms_by_ωB97M-V_kJ_per_mol": -9.2, "centre": "Si2", "centre's_charge": 1.33, "centre's_neighbours": [{"atoms": "Si2–Si3", "group": "SiH₂(O), which leaves", "length_ang": 3.082, "bond_order": 0.3, "charge": 0.27}, {"atoms": "Si2–O1", "group": "OH", "length_ang": 1.641, "bond_order": 0.78, "charge": -0.94, "hydrogen_bonds_accepted": 0, "angle_from_the_leaving_atom": 93}, {"atoms": "Si2–F5", "group": "F", "length_ang": 1.667, "bond_order": 0.53, "charge": -0.64, "hydrogen_bonds_accepted": 0, "angle_from_the_leaving_atom": 166}, {"atoms": "Si2–H10", "group": "H", "length_ang": 1.477, "bond_order": 0.85, "charge": -0.21, "angle_from_the_leaving_atom": 68}, {"atoms": "Si2–H11", "group": "H", "length_ang": 1.473, "bond_order": 0.86, "charge": -0.21, "angle_from_the_leaving_atom": 82}]}, {"point": "intermediate 2", "what": "an intermediate with the bond broken and a new group on the centre", "molecules": "SiH₃OF + SiH₃O⁻ + 3 H₂O", "free_energy_at_25_C_kJ_per_mol": {"ωB97M-V": 48.3, "PBE0-D3(BJ)": 55.5, "r²SCAN-D4": 48.7, "LC-ωPBE-D3(BJ)": 75.2, "CCSD(T)": 55.9, "ωB97M-V in C-PCM": 42.5}, "energy_without_thermal_terms_by_ωB97M-V_kJ_per_mol": -16.3, "centre": "Si2", "centre's_charge": 1.43, "centre's_neighbours": [{"atoms": "Si2–Si3", "group": "SiH₂(O), which leaves", "length_ang": 4.189, "bond_order": 0, "charge": 0.25}, {"atoms": "Si2–O1", "group": "OH", "length_ang": 1.617, "bond_order": 0.86, "charge": -0.95, "hydrogen_bonds_accepted": 0, "angle_from_the_leaving_atom": 42}, {"atoms": "Si2–F5", "group": "F", "length_ang": 1.641, "bond_order": 0.58, "charge": -0.59, "hydrogen_bonds_accepted": 1, "angle_from_the_leaving_atom": 107}, {"atoms": "Si2–H10", "group": "H", "length_ang": 1.475, "bond_order": 0.89, "charge": -0.19, "angle_from_the_leaving_atom": 145}, {"atoms": "Si2–H11", "group": "H", "length_ang": 1.478, "bond_order": 0.87, "charge": -0.21, "angle_from_the_leaving_atom": 74}], "imaginary_modes_counted_as_real_per_cm": ["19i"]}, {"point": "saddle 3", "what": "Between the two ends of its descents, H20 moves from O1 to Si3.", "unstable_mode_per_cm": "679i", "that_mode_mostly_changes": ["Si3–H20", "O1–H20"], "free_energy_at_25_C_kJ_per_mol": {"ωB97M-V": 48.1, "PBE0-D3(BJ)": 53.2, "r²SCAN-D4": 42.8, "LC-ωPBE-D3(BJ)": 72.7, "CCSD(T)": 56.1, "ωB97M-V in C-PCM": 42.2}, "energy_without_thermal_terms_by_ωB97M-V_kJ_per_mol": -9.7, "note": "By ωB97M-V, with the thermal terms, it lies under a neighbouring minimum, and so is no barrier from that side.", "centre": "Si2", "centre's_charge": 1.41, "centre's_neighbours": [{"atoms": "Si2–Si3", "group": "SiH₂(O), which leaves", "length_ang": 4.107, "bond_order": 0, "charge": 0.37}, {"atoms": "Si2–O1", "group": "OH", "length_ang": 1.607, "bond_order": 0.9, "charge": -1.0, "hydrogen_bonds_accepted": 0, "angle_from_the_leaving_atom": 41}, {"atoms": "Si2–F5", "group": "F", "length_ang": 1.647, "bond_order": 0.57, "charge": -0.59, "hydrogen_bonds_accepted": 1, "angle_from_the_leaving_atom": 110}, {"atoms": "Si2–H10", "group": "H", "length_ang": 1.478, "bond_order": 0.88, "charge": -0.2, "angle_from_the_leaving_atom": 143}, {"atoms": "Si2–H11", "group": "H", "length_ang": 1.48, "bond_order": 0.86, "charge": -0.22, "angle_from_the_leaving_atom": 74}], "other_changing_bonds": [{"atoms": "O1–H20", "length_ang": 1.146, "bond_order": 0.47}, {"atoms": "Si3–H20", "length_ang": 1.936, "bond_order": 0.43}]}, {"point": "the products' complex", "molecules": "SiH₂OF⁻ + SiH₄O + 3 H₂O", "free_energy_at_25_C_kJ_per_mol": {"ωB97M-V": -95.4, "PBE0-D3(BJ)": -77.4, "r²SCAN-D4": -98.8, "LC-ωPBE-D3(BJ)": -74.1, "CCSD(T)": -92.9, "ωB97M-V in C-PCM": -104.4}, "energy_without_thermal_terms_by_ωB97M-V_kJ_per_mol": -161.2, "centre": "Si2", "centre's_charge": 1.42, "centre's_neighbours": [{"atoms": "Si2–Si3", "group": "SiH₃(O), which leaves", "length_ang": 4.426, "bond_order": 0, "charge": 1.02}, {"atoms": "Si2–O1", "group": "O", "length_ang": 1.589, "bond_order": 0.96, "charge": -1.03, "hydrogen_bonds_accepted": 3}, {"atoms": "Si2–F5", "group": "F", "length_ang": 1.645, "bond_order": 0.57, "charge": -0.62, "hydrogen_bonds_accepted": 0}, {"atoms": "Si2–H10", "group": "H", "length_ang": 1.486, "bond_order": 0.85, "charge": -0.23}, {"atoms": "Si2–H11", "group": "H", "length_ang": 1.486, "bond_order": 0.85, "charge": -0.23}], "imaginary_modes_counted_as_real_per_cm": ["36i"]}], "barrier": {"at_25_C_kJ_per_mol": {"ωB97M-V": 62.5, "PBE0-D3(BJ)": 67.4, "r²SCAN-D4": 62.6, "LC-ωPBE-D3(BJ)": 85.5, "CCSD(T)": 73.8, "ωB97M-V in C-PCM": 52.1}, "range_over_the_methods_kJ_per_mol": 33.4, "that_range_as_percent_of_ωB97M-V's_barrier": 53, "by_ωB97M-V_it_runs": "from the separate reactants to saddle 2", "its_parts_by_ωB97M-V_kJ_per_mol": {"energy_in_a_vacuum": -95.4, "the_continuum": 86.2, "zero_point_energy": 12.4, "thermal_enthalpy": -5.0, "minus_T_times_entropy": 64.3}, "the_same_rise_by_the_structures'_B3LYP-D4_kJ_per_mol": 82.5}, "rates": [{"celsius": 25, "barrier_by_ωB97M-V_kJ_per_mol": 62.5, "log10_of_the_rate_per_second_with_1_mol_per_L_of_etchant": {"ωB97M-V": 1.8, "PBE0-D3(BJ)": 1.0, "r²SCAN-D4": 1.8, "LC-ωPBE-D3(BJ)": -2.2, "CCSD(T)": -0.1, "ωB97M-V in C-PCM": 3.7}, "log10_of_the_dilute_rate_constant_from_the_separate_reactants_by_ωB97M-V_L_per_mol_s": 1.8}, {"celsius": 80, "barrier_by_ωB97M-V_kJ_per_mol": 73.9, "log10_of_the_rate_per_second_with_1_mol_per_L_of_etchant": {"ωB97M-V": 1.9, "PBE0-D3(BJ)": 1.2, "r²SCAN-D4": 1.9, "LC-ωPBE-D3(BJ)": -1.5, "CCSD(T)": 0.3, "ωB97M-V in C-PCM": 3.5}}], "another_path": {"mechanism": "associative: the centre takes a new group, and the bond breaks afterwards", "points": ["the reactants' complex", "saddle 1", "intermediate 1", {"point": "saddle 4", "what": "Between the two ends of its descents, Si2–Si3 breaks and H9 moves from O1 to Si3.", "unstable_mode_per_cm": "87i", "that_mode_mostly_changes": ["Si2–Si3", "Si3–H9"], "free_energy_at_25_C_kJ_per_mol": {"ωB97M-V": 66.1, "PBE0-D3(BJ)": 74.4, "r²SCAN-D4": 73.4, "LC-ωPBE-D3(BJ)": 92.1, "CCSD(T)": 72.7, "ωB97M-V in C-PCM": 56.9}, "energy_without_thermal_terms_by_ωB97M-V_kJ_per_mol": 2.0, "centre": "Si2", "centre's_charge": 1.4, "centre's_neighbours": [{"atoms": "Si2–Si3", "group": "SiH₂(O), which leaves", "length_ang": 3.376, "bond_order": 0.16, "charge": 0.21}, {"atoms": "Si2–O1", "group": "OH", "length_ang": 1.655, "bond_order": 0.72, "charge": -0.91, "hydrogen_bonds_accepted": 1, "angle_from_the_leaving_atom": 74}, {"atoms": "Si2–F5", "group": "F", "length_ang": 1.635, "bond_order": 0.59, "charge": -0.6, "hydrogen_bonds_accepted": 0, "angle_from_the_leaving_atom": 174}, {"atoms": "Si2–H10", "group": "H", "length_ang": 1.474, "bond_order": 0.87, "charge": -0.2, "angle_from_the_leaving_atom": 80}, {"atoms": "Si2–H11", "group": "H", "length_ang": 1.474, "bond_order": 0.86, "charge": -0.21, "angle_from_the_leaving_atom": 75}], "other_changing_bonds": [{"atoms": "Si3–H9", "length_ang": 2.461, "bond_order": 0.11}]}, "the products' complex"], "barrier_at_25_C_kJ_per_mol": {"ωB97M-V": 66.1, "PBE0-D3(BJ)": 74.4, "r²SCAN-D4": 73.4, "LC-ωPBE-D3(BJ)": 92.1, "CCSD(T)": 72.7, "ωB97M-V in C-PCM": 56.9}}, "net_reaction": {"about": "That bond's reaction with the neutral reagent, between separate molecules in the continuum with no explicit water, each at 1 mol/L but for water, which is pure. Against eight measured equilibria, ωB97M-V's net reactions are 28 kJ/mol (109%) too favourable for the four in which HF replaces a borate's OH, and 6 (47%) off on average for the rest. Against the NBS tables (Wagman et al., J. Phys. Chem. Ref. Data 11, Suppl. 2, 1982), ωB97M-V in SMD hydrates a lone HF 14 kJ/mol (43%) too weakly, and a water 4 kJ/mol (16%) too strongly, which by itself makes the side with HF too high.", "smiles": "F + O[SiH2][SiH2]O >> O[SiH2]F + O[SiH3]", "free_energy_at_25_C_kJ_per_mol": {"ωB97M-V": -162.4, "PBE0-D3(BJ)": -139.7, "r²SCAN-D4": -157.0, "LC-ωPBE-D3(BJ)": -146.8, "CCSD(T)": -158.5, "ωB97M-V in C-PCM": -163.9}, "energy_without_thermal_terms_by_ωB97M-V_kJ_per_mol": -156.7}, "starts_in_the_search": 8656, "series": ["SiH₂(OH) bound to a substituted Si, in which what changes is the group that leaves", "SiH₂(OH)–SiH₂OH with each etchant"], "structures_ang": {"the separate cluster": ["O 0.184 1.760 1.407", "Si 0.447 0.121 1.236", "Si -0.037 -0.640 -0.936", "O -1.644 -0.289 -1.219", "H 0.622 2.364 0.788", "H -0.447 -0.508 2.238", "H 1.857 -0.229 1.565", "H 0.211 -2.105 -1.042", "H 0.825 0.032 -1.949", "H -2.019 -0.505 -2.087"], "the reactants' complex": ["O -2.051 0.921 0.712", "Si -0.647 1.697 1.110", "Si 1.009 0.263 1.988", "O 1.518 -0.892 0.903", "F -1.898 -0.842 -1.104", "O -0.335 0.437 -2.740", "O 2.217 0.113 -1.654", "O -0.312 -2.551 -0.041", "H -2.010 0.212 -0.007", "H -0.092 2.434 -0.064", "H -1.002 2.706 2.146", "H 2.220 1.052 2.339", "H 0.511 -0.390 3.234", "H 0.832 -1.550 0.579", "H -0.959 -0.047 -2.129", "H -0.591 1.369 -2.668", "H 2.039 -0.241 -0.759", "H 1.321 0.242 -2.043", "H -0.974 -1.922 -0.459", "H -0.799 -3.011 0.659"], "saddle 1": ["O -0.839 -0.715 2.807", "Si 0.309 -1.423 1.802", "Si -0.111 -1.788 -0.477", "O 0.285 -0.615 -1.603", "F 0.668 0.698 1.322", "O -1.670 1.200 -2.242", "O 2.263 0.958 -0.671", "O -1.413 2.126 0.430", "H -0.832 0.251 2.727", "H 1.736 -1.324 2.206", "H 0.006 -2.857 2.208", "H -1.561 -2.055 -0.691", "H 0.604 -3.054 -0.830", "H 1.059 -0.032 -1.379", "H -1.303 1.818 -2.893", "H -0.959 0.530 -2.099", "H 2.219 1.862 -1.019", "H 1.715 0.966 0.165", "H -1.533 1.857 -0.505", "H -0.642 1.597 0.744"], "intermediate 1": ["O 0.589 -0.118 1.570", "Si -0.060 1.595 1.413", "Si -0.114 1.552 -0.939", "O 0.432 0.165 -1.721", "F -0.710 3.278 1.159", "O -1.340 -1.908 -1.943", "O -1.289 -2.031 0.894", "O 2.344 -1.009 -0.203", "H -0.617 -1.342 1.117", "H 1.099 2.178 2.152", "H -1.272 1.281 2.225", "H 0.656 2.716 -1.472", "H -1.507 1.725 -1.438", "H 1.191 -0.303 -1.284", "H -0.726 -1.133 -1.951", "H -2.178 -1.567 -2.289", "H -1.349 -2.014 -0.085", "H 0.814 -0.350 2.484", "H 1.752 -0.739 0.557", "H 2.283 -1.976 -0.244"], "saddle 2": ["O -1.144 -0.653 1.542", "Si 0.152 -0.133 2.402", "Si 1.367 1.311 -0.035", "O -0.002 2.309 -0.471", "F -0.343 -0.617 3.919", "O 1.050 -1.943 -0.782", "O -0.966 -1.361 -2.569", "O -1.980 0.481 -0.746", "H -1.683 -0.139 -1.452", "H 0.270 1.323 2.617", "H 1.389 -0.926 2.301", "H 2.242 2.283 0.753", "H 2.181 1.346 -1.330", "H -1.341 1.234 -0.778", "H 0.729 -2.545 -0.092", "H 1.096 -1.053 -0.339", "H -0.245 -1.660 -1.961", "H 0.176 3.115 -0.977", "H -1.541 -2.134 -2.677", "H -1.406 -0.238 0.675"], "intermediate 2": ["O -2.486 0.648 0.523", "Si -2.374 0.835 -1.080", "Si -0.510 -1.431 1.910", "O 1.113 -1.267 1.240", "F -1.356 2.072 -1.435", "O 2.008 1.380 1.265", "O 1.271 -1.013 -1.466", "O 1.528 1.728 -1.511", "H -1.832 -0.031 1.002", "H -3.674 1.254 -1.637", "H -1.792 -0.341 -1.757", "H -0.200 -1.445 3.405", "H -0.724 -2.937 1.770", "H 1.874 1.613 0.321", "H 1.200 -1.152 -0.486", "H 1.718 0.441 1.310", "H 0.403 -1.263 -1.817", "H 1.783 -1.883 1.575", "H 1.439 0.746 -1.579", "H 0.612 2.048 -1.554"], "saddle 3": ["O -1.256 -0.565 1.981", "Si 0.040 -1.400 2.436", "Si -0.860 2.133 0.544", "O -0.115 1.824 -1.009", "F 0.406 -2.554 1.318", "O 0.964 -2.103 -1.466", "O 2.265 0.340 -0.831", "O -1.045 -0.407 -2.286", "H -1.919 -0.598 -1.914", "H -0.203 -2.175 3.670", "H 1.265 -0.574 2.520", "H -2.036 3.015 0.162", "H 0.042 3.212 1.121", "H -0.755 0.429 -1.842", "H 0.742 -2.388 -0.563", "H 0.184 -1.573 -1.759", "H 1.924 -0.553 -1.055", "H 0.006 2.586 -1.595", "H 1.465 0.909 -0.889", "H -1.113 0.443 1.457"], "the products' complex": ["O -0.179 -0.931 0.656", "Si 0.542 -1.928 1.662", "Si 1.745 2.079 0.217", "O 0.204 1.591 0.543", "F 1.831 -2.656 0.945", "O -2.679 -0.820 -0.247", "O -1.674 1.445 -1.599", "O 0.393 -0.719 -2.021", "H -1.032 1.673 -0.895", "H -0.310 -3.069 2.084", "H 1.137 -1.255 2.846", "H 2.718 1.031 0.621", "H 1.925 2.363 -1.231", "H 0.054 0.580 0.628", "H -2.818 -1.571 -0.842", "H -1.759 -0.950 0.122", "H -0.215 0.023 -2.191", "H -2.153 0.679 -1.213", "H 0.250 -0.891 -1.058", "H 2.019 3.326 0.973"], "saddle 4": ["O -1.412 -0.762 1.052", "Si -0.042 -1.137 1.900", "Si 0.111 2.175 1.262", "O 1.036 2.404 -0.212", "F -0.194 -2.757 2.061", "O -0.427 -0.610 -3.122", "O 1.768 0.243 -1.623", "O -2.119 -1.986 -1.339", "H -1.352 0.226 0.918", "H -0.013 -0.619 3.279", "H 1.221 -0.953 1.163", "H -0.521 3.558 1.427", "H 1.196 2.383 2.324", "H -1.885 -1.587 -0.470", "H -1.008 -1.106 -2.504", "H 0.336 -0.319 -2.572", "H 1.522 1.045 -1.086", "H 1.652 3.152 -0.233", "H 2.005 -0.429 -0.967", "H -1.873 -2.919 -1.257"]}, "run_times": ["search by a learned potential (OrbMol-v2) plus a model of solvation, 2 runs (10 to 20 atoms): 170 to 1,624 s each on 16 vCPUs (AMD EPYC, Intel Xeon).", "convergence of saddles, with the descents to their ends, by B3LYP-D4 in C-PCM water, in PySCF, 4 runs (20 atoms): 259 to 683 s each on 8 vCPUs (AMD EPYC, Intel Xeon).", "relaxation of the lowest candidates by B3LYP-D4 in C-PCM water, in PySCF, 4 runs (20 atoms): 178 to 347 s each on 8 vCPUs (AMD EPYC).", "vibrations by B3LYP-D4 in C-PCM water, in PySCF, 8 runs (20 atoms): 248 to 419 s each on 16 vCPUs (AMD EPYC, Intel Xeon).", "search by a learned potential (OrbMol-v2) plus a model of solvation, 4 runs (2 to 10 atoms): 11 to 201 s each on 4 vCPUs (AMD EPYC, Intel Xeon).", "relaxation of the lowest candidates by B3LYP-D4 in C-PCM water, in PySCF, 5 runs (2 to 10 atoms): 12 to 149 s each on 4 vCPUs (AMD EPYC, Intel Xeon).", "vibrations by B3LYP-D4 in C-PCM water, in PySCF, 5 runs (2 to 10 atoms): 7 to 207 s each on 4 vCPUs (AMD EPYC, Intel Xeon).", "def2-TZVPD single points in PySCF, in four functionals in SMD water, and in ωB97M-V also in C-PCM and a vacuum, 13 runs (2 to 20 atoms): 11 to 456 s each on 4 vCPUs (AMD EPYC, Intel Xeon)."]}